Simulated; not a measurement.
{"formula": "KSH", "space_group": "P2_1/m", "property": "electric field gradients and quadrupole couplings", "method": {"name": "r²SCAN", "program": "dft", "known_error": "In our tests on 74 crystals, 83 quadrupole couplings of various elements lay typically 10% from the measured ones, and within 25% four times in five, though small ones can be far off."}, "notes": ["The gradients are for atoms at rest. Vzz is the tensor's principal value of largest size. A coupling is the size of eQVzz/h, for the isotope's tabulated quadrupole moment Q (Stone, IAEA, INDC(NDS)-0833, 2021).", "Our tests had no ²H.", "The remaining notes are on the crystal's structure and ground state.", "The gap in r²SCAN is typically 20 to 30% too narrow, by our tests."], "structure": {"cell": {"a": 4.363, "b": 4.921, "c": 6.588, "beta": 100.96}, "sites": [["K", "2e", 0.2351, 0.25, 0.2622], ["H", "2e", 0.5276, 0.25, 0.8962], ["S", "2e", 0.2578, 0.25, 0.7578]], "relaxed_in": "r²SCAN", "starting_structure": "a calculated one from the Materials Project"}, "values": {"sites": {"K": {"Vzz_1e21_V_per_m2": 0.143, "asymmetry": 0.62, "Vzz_axis": "at 77° to the line to its nearest atom, an H", "isotope": "39K", "quadrupole_coupling_size_MHz": 0.209, "highest_NQR_line_MHz": 0.111}, "H": {"Vzz_1e21_V_per_m2": 2.28, "asymmetry": 0.0, "isotope": "2H", "quadrupole_coupling_size_MHz": 0.158, "highest_NQR_line_MHz": 0.118}, "S": {"Vzz_1e21_V_per_m2": 19.5, "asymmetry": 0.0, "isotope": "33S", "quadrupole_coupling_size_MHz": 32.7, "highest_NQR_line_MHz": 16.3}}}, "ground_state": {"method": "r²SCAN", "program": "dft", "energy_above_hull_meV_per_atom": 0, "magnetic_order": "none"}, "run_times": {"this_property": ["r²SCAN single point with electric field gradients (6 atoms, 280 k-points): 8 s on 4 vCPUs (AMD EPYC)."]}}